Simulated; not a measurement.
{"formula": "NbPt2", "space_group": "Immm", "property": "lattice thermal conductivity", "of": {"temperature_K": 600}, "method": {"name": "the phonons' Boltzmann equation with three-phonon, four-phonon and isotope scattering but none by electrons, and wave-like tunnelling between branches, on forces from r²SCAN", "program": "The DFT code, phono3py 4.13 and FourPhonon 1.3, with our own scripts for the force constants", "known_error": "In our test on six metals, against the lattice's part in published calculations that have the electrons' scattering, three came within 15% and three were about 2 to 4 times too high, and four carbides and nitrides that we checked for their high values were 4 to 9 times too high."}, "notes": ["The conductivity is a mean over directions, for the perfect lattice as it is at 0 K, whether or not that survives to this temperature.", "The force constants were fitted to the forces in 114 randomly displaced supercells, without the long-range forces of Born charges, which need a gap.", "In r²SCAN the crystal has no gap, or one of under 0.1 eV. Heat that electrons carry, which is most of a good metal's, is left out, and so is their scattering of phonons. In our test, InAs, InSb and black phosphorus, whose calculated gaps are under 0.1 eV, came within 13% of their measured conductivities. Cu, TiC and θ-TaN came within 15% of the lattice's part in published calculations that have that scattering, but W was 4 times as high. Al was about 2 to 3.5 times as high as published even without it.", "The strongest bonds set the cubic forces' share, which says little of a loosely held atom.", "The carriers' medians are weighted by the heat that each mode carries, and that of the free path needn't be the product of the other two. These medians follow whichever modes still carry the heat, so more scattering can raise them.", "Branches are counted from the lowest at each wavevector.", "The phonons' mesh has 5,950 wavevectors, and a listed mode's share of the heat is that of all its equivalent wavevectors together. The modes nearest Γ also stand for the longer waves that the mesh misses, so their shares, and those of the lowest frequencies, depend on the mesh. The four-phonon rates are sampled at random, so the lifetime and share of a mode that is scattered mostly that way can be far off.", "Tunnelling between branches is in the conductivity, and is left out of the shares of the heat and of the medians. Tunnelling isn't calculated again for any figure in grains, with one isotope or without four-phonon scattering.", "The grains' walls are taken to scatter every phonon.", "The heat capacity and the diffusivity too are the vibrations' alone.", "The supercells' electrons are smeared by 0.2 eV, which weakens any anomaly that comes from the Fermi surface.", "Wavevectors q are in the reciprocal axes of the conventional cell.", "The values leave out spin–orbit coupling."], "caution": "The crystal's structure or ground state is in some doubt; see the notes after the results.", "structure": {"cell": {"a": 2.808, "b": 3.969, "c": 8.519}, "sites": [["Nb", "2a", 0, 0, 0], ["Pt", "4i", 0, 0, 0.3356]], "relaxed_in": "r²SCAN", "starting_structure": "a measured one from the Crystallography Open Database"}, "values": {"conductivity_W_per_m_K": 4.2, "conductivity_by_axis_W_per_m_K": {"a": 5.8, "b": 3.8, "c": 3.2}, "isotopically_pure_conductivity_W_per_m_K": 4.2, "conductivity_in_100_nm_grains_W_per_m_K": 3.5, "lattice_thermal_diffusivity_mm2_per_s": 1.6, "isochoric_heat_capacity_MJ_per_m3_K": 2.59, "heat_carriers": {"median_free_path_nm": 7.1, "median_speed_km_per_s": 2.2, "median_lifetime_ps": 4.1, "percent_of_heat_capacity_that_carries_half_the_heat": 4.6}, "frequency_below_which_heat_is_carried_cm-1": {"50%": 81, "90%": 185}, "percent_of_heat_by_frequency_cm-1": {"0 to 25": 10, "25 to 50": 16, "50 to 75": 19, "75 to 100": 18, "100 to 125": 12, "125 to 150": 10, "150 to 175": 4, "175 to 200": 4, "200 to 225": 5, "over 225": 3}, "percent_of_heat_by_branch": {"1": 21, "2": 18, "3": 28, "4": 10, "5": 5, "6": 4, "7 to 9": 15}, "modes_that_carry_the_most_heat": [{"branch": 3, "at": "q = (0, 1/17, 0)", "equivalent_wavevectors": 2, "frequency_cm-1": 23, "speed_km_per_s": 4.7, "lifetime_ps": 150, "percent_of_heat": 4.2}, {"branch": 3, "at": "q = (0, 0, 1/7)", "equivalent_wavevectors": 2, "frequency_cm-1": 28, "speed_km_per_s": 4.8, "lifetime_ps": 39, "percent_of_heat": 1.4}, {"branch": 3, "at": "q = (1/25, 0, 1/7)", "equivalent_wavevectors": 4, "frequency_cm-1": 33, "speed_km_per_s": 4.4, "lifetime_ps": 29, "percent_of_heat": 1.4}, {"branch": 3, "at": "q = (1/25, 1/17, 1/7)", "equivalent_wavevectors": 8, "frequency_cm-1": 44, "speed_km_per_s": 4.8, "lifetime_ps": 9.8, "percent_of_heat": 0.9}, {"branch": 1, "at": "q = (1/25, 1/17, 1/7)", "equivalent_wavevectors": 8, "frequency_cm-1": 18, "speed_km_per_s": 2.4, "lifetime_ps": 30, "percent_of_heat": 0.7}, {"branch": 3, "at": "q = (0, 1/17, 1/7)", "equivalent_wavevectors": 4, "frequency_cm-1": 39, "speed_km_per_s": 5.1, "lifetime_ps": 11, "percent_of_heat": 0.7}, {"branch": 3, "at": "q = (1/25, 0, 0)", "equivalent_wavevectors": 2, "frequency_cm-1": 23, "speed_km_per_s": 4.7, "lifetime_ps": 23, "percent_of_heat": 0.6}, {"branch": 1, "at": "q = (0, 1/17, 1/7)", "equivalent_wavevectors": 4, "frequency_cm-1": 17, "speed_km_per_s": 2.2, "lifetime_ps": 52, "percent_of_heat": 0.6}], "heat_capacity_weighted_anharmonic_linewidth_percent_of_frequency": 1.9, "cubic_forces_at_classical_thermal_displacements_percent_of_harmonic": 21, "four_phonon_percent_of_heat_carrying_phonons_scattering": 16, "tunnelling_percent_of_conductivity": 2}, "ground_state": {"method": "r²SCAN", "program": "dft", "energy_above_hull_meV_per_atom": 0, "magnetic_order": "none"}, "notes_on_the_results": {"notes": ["The conductivity would be 29% higher without four-phonon scattering, and 4% lower in the relaxation-time approximation.", "Our own correction for the longest sound waves, which phono3py's mesh samples poorly, gives 6% of the conductivity.", "A separate calculation of its harmonic spectrum, by frozen waves, found no imaginary mode at its own wavevectors.", "The remaining notes are on the crystal's structure and ground state.", "Learned potentials relaxed some other structures of this formula and put them higher, and DFT didn't calculate them, so one may still be lower."]}, "run_times": {"this_property": ["Drawing of randomly displaced supercells: 1 s on 4 vCPUs (Intel Xeon).", "r²SCAN single point, 116 runs: from 8 s (18 atoms, 60 k-points) to 79 s (27 atoms, 40 k-points) on 16 vCPUs, summing to 40 min.", "r²SCAN single point, 2 runs (18 atoms, 45 k-points): 16 to 31 s each on 4 vCPUs.", "phono3py and FourPhonon, phonon Boltzmann transport with three-phonon scattering and randomly sampled four-phonon processes, after a fit of force constants to given forces (3 atoms, 5,950 three-phonon q-points): 6.8 min on 16 vCPUs (AMD EPYC).", "Together these used 13 vCPU-hours."]}}